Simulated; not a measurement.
{"formula": "InGa2F9", "space_group": "P321", "property": "Pockels effect", "method": {"name": "r²SCAN perturbation theory for χ⁽²⁾, the Raman tensors, the Born charges and the vibrations at Γ, in a clamped cell at 0 K and at low optical frequency", "program": "The DFT code, with our own scripts for combining those by Veithen, Gonze and Ghosez's formula", "known_error": "In our tests on ten bulk crystals with gaps over 1.5 eV in r²SCAN, a main entry was typically 16% from the measured one and 0.6 to 1.3 times it, but three or four times off against films of AlN and GaN, and other entries were rougher."}, "notes": ["r is in Voigt's notation, with x along a and z along c. Symmetry gives the entries that aren't listed, and all change sign in the inverted crystal.", "Each largest value is over all polarisations of the light and directions of the field. The field's sense, which isn't given, is the one that makes r positive, and its parts' signs follow that.", "A field E changes the refractive index n by −n³rE/2.", "The remaining notes are on the crystal's structure and ground state.", "The gap of a halide in r²SCAN is typically 25 to 35% too narrow, by our tests."], "values": {"largest_r_pm_per_V": 0.38, "largest_n3r_pm_per_V": 1.28, "largest_n3r_over_the_permittivity_along_the_field_pm_per_V": 0.23, "of_the_largest_r": {"light_polarised": "at θ = 49° from z and φ = 30° from x", "field": "along b", "electrons_part_pm_per_V": 0.08, "ions_part_pm_per_V": 0.3, "clamped_permittivity_along_the_field": 5.65, "vibrations_that_give_most": [{"frequency_cm-1": 163, "part_pm_per_V": 0.22, "kinetic_energy": "62% on F and 35% on In"}, {"frequency_cm-1": 301, "part_pm_per_V": 0.08, "kinetic_energy": "84% on F and 15% on Ga"}, {"frequency_cm-1": 338, "part_pm_per_V": -0.06, "kinetic_energy": "53% on F and 44% on Ga"}]}, "r_pm_per_V": {"r41": -0.33, "r11": -0.09}, "electrons_parts_pm_per_V": {"r41": 0.0, "r11": -0.14}, "ions_parts_pm_per_V": {"r41": -0.33, "r11": 0.05}, "refractive_indices_for_light_polarised": {"across c": 1.486, "along c": 1.51}}, "structure": {"cell": {"a": 5.001, "c": 7.007}, "sites": [["In", "1a", 0, 0, 0], ["Ga", "2d", "1/3", "2/3", 0.3469], ["F", "3f", 0.6174, 0, 0.5], ["F", "6g", 0.0504, 0.3457, 0.1871]], "relaxed_in": "r²SCAN", "starting_structure": "a calculated one, made by putting other elements into a structure from the Materials Project or the Crystallography Open Database and relaxing it with the learned potential PET-OMat"}, "ground_state": {"method": "r²SCAN", "program": "dft", "energy_above_hull_meV_per_atom": 25, "magnetic_order": "none"}, "notes_on_the_results": {"notes": ["The electrons' response keeps r²SCAN's own gap, which is about 5.4 eV on its k-mesh, though a mesh can miss the band edges. The cell is clamped, as above its acoustic resonances, so the part that a piezoelectric strain adds is left out.", "The product n³r is largest for about the same light and field as r.", "The ratio of n³r to the clamped permittivity along the field is largest for about the same light and field as r."]}, "run_times": {"this_property": ["r²SCAN DFPT Raman tensors and χ⁽²⁾ with their ground state (12 atoms, 3×3×3 k-mesh, 75-point k-mesh for the density and further k-points of its own for the field's response): 30 s on 16 vCPUs (Intel Xeon).", "r²SCAN DFPT Γ-point phonons, permittivity and Born charges with their ground state (12 atoms, 72 k-points, further k-points of its own for the field's response): 18 s on 16 vCPUs (AMD EPYC).", "Together these used 13 vCPU-minutes."]}}